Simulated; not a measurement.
{"formula": "ZnS", "space_group": "P3m1", "property": "relaxed structure and formation energy", "method": {"name": "r²SCAN", "program": "dft", "known_error": "On compounds other than oxides and halides in our tests, it missed measured formation enthalpies by 0.06 eV per atom and volumes by 1.6% on average. Its competing phases and elements may have used any of our builds. Put on one zero, their energies agreed within 0.13 meV per atom in nine of ten, but about one magnetic run in fifty ended in another state."}, "notes": ["A learned potential took the relaxation's first steps, and DFT finished it. No distortion of lower symmetry was looked for, except any that an order of spins or orbitals brings, so the crystal may be unstable against one.", "The hull is built from a list of measured and predicted phases of these elements, in the same method. Most of those were relaxed by a learned potential and then loosely by DFT, which in a few left the potential's cell as it was.", "A label such as Zn1 counts that element's sites, in the structure's order.", "The formation energy is relative to hcp Zn and orthorhombic S₈.", "The gap in r²SCAN is typically 20 to 30% too narrow, by our tests."], "structure": {"cell": {"a": 3.81, "c": 49.821}, "sites": [["Zn", "1a", 0, 0, 0], ["Zn", "1a", 0, 0, 0.1251], ["Zn", "1a", 0, 0, 0.3125], ["Zn", "1a", 0, 0, 0.4376], ["Zn", "1a", 0, 0, 0.6875], ["Zn", "1a", 0, 0, 0.8127], ["Zn", "1b", "1/3", "2/3", 0.0625], ["Zn", "1b", "1/3", "2/3", 0.25], ["Zn", "1b", "1/3", "2/3", 0.5], ["Zn", "1b", "1/3", "2/3", 0.6251], ["Zn", "1b", "1/3", "2/3", 0.8751], ["Zn", "1c", "2/3", "1/3", 0.1876], ["Zn", "1c", "2/3", "1/3", 0.375], ["Zn", "1c", "2/3", "1/3", 0.5625], ["Zn", "1c", "2/3", "1/3", 0.7501], ["Zn", "1c", "2/3", "1/3", 0.9375], ["S", "1a", 0, 0, 0.0468], ["S", "1a", 0, 0, 0.1719], ["S", "1a", 0, 0, 0.3593], ["S", "1a", 0, 0, 0.4844], ["S", "1a", 0, 0, 0.7344], ["S", "1a", 0, 0, 0.8595], ["S", "1b", "1/3", "2/3", 0.1095], ["S", "1b", "1/3", "2/3", 0.2968], ["S", "1b", "1/3", "2/3", 0.5468], ["S", "1b", "1/3", "2/3", 0.6719], ["S", "1b", "1/3", "2/3", 0.9219], ["S", "1c", "2/3", "1/3", 0.2344], ["S", "1c", "2/3", "1/3", 0.4219], ["S", "1c", "2/3", "1/3", 0.6095], ["S", "1c", "2/3", "1/3", 0.797], ["S", "1c", "2/3", "1/3", 0.9844]], "relaxed_in": "r²SCAN", "before_relaxation": {"source": "a calculated one from the Materials Project", "space_group": "P3m1", "cell": {"a": 3.807, "c": 49.839}, "sites": [["Zn", "1a", 0, 0, 0], ["Zn", "1a", 0, 0, 0.1251], ["Zn", "1a", 0, 0, 0.3125], ["Zn", "1a", 0, 0, 0.4376], ["Zn", "1a", 0, 0, 0.6875], ["Zn", "1a", 0, 0, 0.8126], ["Zn", "1b", "1/3", "2/3", 0.0625], ["Zn", "1b", "1/3", "2/3", 0.25], ["Zn", "1b", "1/3", "2/3", 0.5], ["Zn", "1b", "1/3", "2/3", 0.625], ["Zn", "1b", "1/3", "2/3", 0.875], ["Zn", "1c", "2/3", "1/3", 0.1875], ["Zn", "1c", "2/3", "1/3", 0.375], ["Zn", "1c", "2/3", "1/3", 0.5625], ["Zn", "1c", "2/3", "1/3", 0.75], ["Zn", "1c", "2/3", "1/3", 0.9375], ["S", "1a", 0, 0, 0.0468], ["S", "1a", 0, 0, 0.1719], ["S", "1a", 0, 0, 0.3593], ["S", "1a", 0, 0, 0.4843], ["S", "1a", 0, 0, 0.7343], ["S", "1a", 0, 0, 0.8594], ["S", "1b", "1/3", "2/3", 0.1094], ["S", "1b", "1/3", "2/3", 0.2968], ["S", "1b", "1/3", "2/3", 0.5468], ["S", "1b", "1/3", "2/3", 0.6718], ["S", "1b", "1/3", "2/3", 0.9218], ["S", "1c", "2/3", "1/3", 0.2343], ["S", "1c", "2/3", "1/3", 0.4219], ["S", "1c", "2/3", "1/3", 0.6094], ["S", "1c", "2/3", "1/3", 0.7969], ["S", "1c", "2/3", "1/3", 0.9843]]}}, "values": {"formation_energy_eV_per_atom": -0.981, "energy_above_hull_meV_per_atom": 0, "cohesive_energy_eV_per_atom": 3.19, "band_gap_eV": 2.72, "gap_is_direct": true, "least_direct_gap_eV": 2.72, "density_g_per_cm3": 4.13, "volume_Å3_per_atom": 19.57, "magnetic_order": "none", "dimensions_of_bonding": 3, "is_polar": true, "nearest_neighbours_Å": {"Zn–S": 2.33}, "neighbours": {"Zn1, Zn2, Zn3, Zn4, Zn5, Zn6, Zn7, Zn8, Zn9, Zn10, Zn11, Zn12, Zn13, Zn14, Zn15 and Zn16": "4 S at 2.33 to 2.34 Å [ZnS₄ tetrahedron]", "S1, S2, S3, S4, S5, S6, S7, S8, S9, S10, S11, S12, S13, S14, S15 and S16": "4 Zn at 2.33 to 2.34 Å"}, "shortest_distances_of_other_pairs_Å": {"Zn–Zn": 3.81}, "lowest_mixture_of_other_formulas": [{"formula": "ZnS2", "space_group": "Pa-3", "share_of_atoms": 0.75, "formation_energy_eV_per_atom": -0.51, "structure_is_from": "the Materials Project"}, {"formula": "Zn", "share_of_atoms": 0.25}], "energy_above_that_mixture_meV_per_atom": -599}, "measured": ["Measured on ZnS (sphalerite, F-43m): band gap 3.8 eV (p-type).", "Measured on ZnS (F-43m): band gap 3.7 eV (295 K, optical transmission).", "Measured on ZnS (zincblende, F-43m): band gap 3.66 eV (300 K).", "Measured on ZnS (zincblende, F-43m): band gap 3.54 eV (300 K, direct).", "Measured on ZnS (β, F-43m): band gap 3.54 eV (300 K).", "Measured on ZnS (β, F-43m): band gap 3.6 eV (0 K).", "Measured on ZnS (phase not stated): cohesive energy 3.18 eV per atom (heats of formation).", "Measured on ZnS (β, F-43m): cohesive energy 3.17 eV per atom (298 K).", "Measured on ZnS (zinc blende, F-43m): cohesive energy 609 kJ/mol.", "Measured on ZnS (wurtzite 2H, P63mc): density 4.089 g/cm³ (X-ray density).", "Measured on ZnS (phase not stated): density 4.08 g/cm³ (CVD).", "Measured on ZnS (phase not stated): density 4.06 g/cm³ (single crystal, synthetic).", "Measured on ZnS (sphalerite, F-43m): formation enthalpy -205.98 kJ/mol (298.15 K).", "Measured on ZnS (phase not stated): formation enthalpy -201 kJ/mol (298 K).", "Measured on ZnS (phase not stated): formation enthalpy -206 kJ/mol (298 K).", "Measured on ZnS (8-layer polytype, P63mc): volume 19.71 Å³/atom (diffraction).", "Measured on ZnS (4-layer polytype, P63mc): volume 19.81 Å³/atom (diffraction).", "Measured on ZnS (10-layer polytype, P63mc): volume 19.76 Å³/atom (diffraction)."], "notes_on_the_results": {"notes": ["Through its 4 S, each Zn shares corners with 12 Zn (Zn–S–Zn 109 to 110°).", "Another structure of this formula, a measured one (COD 9000107) in space group F-43m, lies 1 meV per atom below the crystal, which counts as a tie, and has nearly the same volume.", "No moments survive from a start with parallel spins.", "The band gap is direct, at Γ."]}, "run_times": {"relaxation_and_ground_state": ["The learned potential PET-MAD, first guess at the structure, which DFT may not use (32 atoms): 13 s on 4 vCPUs (AMD EPYC).", "r²SCAN single point, 2 runs (32 atoms): 14 s (100 k-points) and 17 s (36 k-points, spin-polarised) on 16 vCPUs (AMD EPYC).", "r²SCAN relaxation (32 atoms, 36 k-points, 4 steps): 16 s on 16 vCPUs (AMD EPYC).", "r²SCAN single point with band energies, 2 runs (32 atoms, 36 k-points): 12 s (bands at 8 k-points) and 33 s (bands at 28 k-points) on 16 vCPUs.", "Together these used 25 vCPU-minutes."]}}